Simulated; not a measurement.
{"formula": "BaZn(BO3)F", "space_group": "P-6", "property": "Seebeck coefficient against doping and temperature", "of": {"carriers": "electrons"}, "method": {"name": "Boltzmann equation at a constant relaxation time, on HSE06's bands with spin–orbit coupling, as our own script fitted them to its levels and r²SCAN's", "program": "The DFT code and BoltzTraP2 26.3.1"}, "notes": ["BoltzTraP2 interpolated the bands from 158 k-points that symmetry leaves distinct, and misses further points near the edges by about 1 meV.", "Each mass is that of one parabolic band with as many electrons and the same conductivity or Seebeck coefficient.", "The values without an axis are for grains of all orientations side by side.", "While one sign of carrier conducts, the coefficient depends on how the relaxation time changes with energy, and not on its length. The second set of values has scattering in proportion to the density of states, which in doped crystals missed measurements by more, nearly always falling short, and sometimes had the wrong sign.", "The highest power factor is sought among the dopings of 10¹⁷ to 10²¹ per cm³ that give the coefficient the carriers' own sign, and leave the Fermi level within 0.5 eV of the gap.", "Doping only moves the Fermi level in the static crystal's bands, which is crude at 10²¹ per cm³. Phonon drag and polarons are left out, and whether the crystal can be so doped or so heated isn't calculated.", "The remaining notes are on the crystal's structure and ground state.", "The gap in r²SCAN is typically 20 to 30% too narrow, by our tests."], "caution": "Some of these results are doubtful; see the notes after them.", "structure": {"cell": {"a": 5.062, "c": 4.294}, "sites": [["Ba", "1a", 0, 0, 0], ["Zn", "1d", "1/3", "2/3", 0.5], ["B", "1f", "2/3", "1/3", 0.5], ["O", "3k", 0.3837, 0.074, 0.5], ["F", "1c", "1/3", "2/3", 0]], "relaxed_in": "r²SCAN", "starting_structure": "a measured one from the Crystallography Open Database"}, "values": {"net_doping_per_cm3": [1e+18, 1e+19, 1e+20, 1e+21], "seebeck_coefficient_microvolt_per_K": {"300 K": [-402, -212, -68, null], "600 K": [-492, -297, -123, null], "900 K": [-546, -349, -165, null]}, "seebeck_coefficient_with_scattering_by_density_of_states_microvolt_per_K": {"300 K": [-353, -169, -44, null], "600 K": [-444, -250, -86, null], "900 K": [-496, -300, -121, null]}, "seebeck_coefficient_by_axis_microvolt_per_K": {"a": {"300 K": [-402, -212, -68, null], "600 K": [-492, -297, -123, null], "900 K": [-545, -348, -164, null]}, "c": {"300 K": [-402, -212, -68, null], "600 K": [-493, -298, -124, null], "900 K": [-547, -350, -167, null]}}, "conductivity_over_relaxation_time_1e18_per_ohm_m_s": {"300 K": [0.056, 0.56, 5.4, null], "600 K": [0.055, 0.54, 5.3, null], "900 K": [0.053, 0.53, 5.1, null]}, "conductivity_over_relaxation_time_by_axis_1e18_per_ohm_m_s": {"a": {"300 K": [0.055, 0.55, 5.3, null], "600 K": [0.054, 0.53, 5.2, null], "900 K": [0.052, 0.52, 5.0, null]}, "c": {"300 K": [0.058, 0.58, 5.6, null], "600 K": [0.057, 0.57, 5.5, null], "900 K": [0.055, 0.55, 5.4, null]}}, "fermi_level_above_the_conduction_band_bottom_eV": {"300 K": [-0.06, 0.01, 0.15, null], "600 K": [-0.17, -0.04, 0.14, null], "900 K": [-0.3, -0.12, 0.11, null]}, "conductivity_mass_in_electron_masses": {"300 K": [0.5, 0.5, 0.52, null], "600 K": [0.52, 0.52, 0.53, null], "900 K": [0.53, 0.53, 0.55, null]}, "seebeck_mass_in_electron_masses": {"300 K": [0.49, 0.49, 0.5, null], "600 K": [0.5, 0.5, 0.5, null], "900 K": [0.5, 0.5, 0.51, null]}, "highest_power_factor_over_relaxation_time_1e10_W_per_m_K2_s": {"300 K": 2.9, "600 K": 8.0, "900 K": 14}, "doping_at_that_power_factor_per_cm3": {"300 K": 3e+19, "600 K": 8e+19, "900 K": 1e+20}, "seebeck_coefficient_at_that_power_factor_microvolt_per_K": {"300 K": -129, "600 K": -136, "900 K": -139}, "gap_of_these_bands_eV": 5.46}, "ground_state": {"method": "r²SCAN", "program": "dft", "energy_above_hull_meV_per_atom": 8, "magnetic_order": "none"}, "notes_on_the_results": {"notes": ["The bands are r²SCAN's, corrected by a fit to HSE06's own levels at 59 k-points. Near the edges the fit misses a point that is left out of it by about 2 meV, on average.", "The bands have a gap of 5.46 eV, against a gap of 4.24 eV in r²SCAN with spin–orbit coupling.", "Within 0.3 eV of their bottom, the conduction bands have minima at Γ (one valley).", "A null Seebeck coefficient at one doping is where the Fermi level would lie over 0.5 eV beyond the gap, which wasn't calculated."], "on_the_method": {"known_error": "In our only tests with gaps over 1 eV in r²SCAN, on three oxides and TiCoSb, whose gaps reach 2.2 eV, it fell short of all 14 measured coefficients, typically by a third."}}, "run_times": {"this_property": ["r²SCAN+SOC single point with band energies, 2 runs (7 atoms, 150 k-points): 13 s (bands at 60 k-points) and 33 s (bands at 160 k-points) on 16 vCPUs.", "r²SCAN+SOC single point with band energies, 3 runs (7 atoms, 150 k-points): from 15 s (bands at 4 k-points) to 22 s (bands at 12 k-points) on 4 vCPUs (AMD EPYC), summing to 53 s.", "Gaussian-process model of a hybrid's correction to the bands, 3 runs: 1 to 2 s each on 4 vCPUs (Intel Xeon), summing to 4 s.", "HSE06+SOC single point with band energies, 2 runs (7 atoms, 80 k-points, light settings): 54 s (bands at 20 k-points) and 94 s (bands at 27 k-points) on 16 vCPUs (AMD EPYC).", "BoltzTraP2, band interpolation and Boltzmann transport (7 atoms, 12 bands, 158 irreducible k-points): 10 s on 4 vCPUs (Intel Xeon).", "BoltzTraP2, band interpolation and search for valleys (7 atoms, 12 bands, 158 irreducible k-points): 3 s on 4 vCPUs (Intel Xeon).", "Together these used 56 vCPU-minutes."]}}